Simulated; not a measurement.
{"formula": "RbCeHgSe3", "space_group": "Cmcm", "property": "magnetic ordering temperature, exchange couplings and magnons", "method": {"name": "r²SCAN+rVV10 fit to collinear orders' energies, with a classical Monte Carlo", "program": "The DFT code and UppASD 6.0.2", "known_error": "Our tests had too few crystals with such spins to give its error."}, "notes": ["These values belong to the calculated collinear order, which may well not be the real one, and another order would have others.", "The couplings are from the energies of collinear orders, with the relaxed crystal held. 12 runs were made, in cells of up to 24 atoms. The k-meshes have 32 to 81 points.", "The Curie–Weiss temperature is much rougher than an ordering temperature, and can have the wrong sign where couplings compete.", "With the same couplings, quantum spins S would have mean-field and Curie–Weiss temperatures (S + 1)/S times as large as these classical ones.", "The remaining notes are on the crystal's structure and ground state.", "r²SCAN leaves the 4f electron of trivalent Ce at the Fermi level, which can make an insulator a metal. A partly filled 4f shell has several states in r²SCAN, and a calculation can end in one that is up to 0.1 eV per atom above the lowest.", "Beside the open 4f shell of trivalent Ce, Eu or Yb, the gap in r²SCAN+rVV10 usually opens at the 4f levels, and was 4 to 8 times too narrow in our tests on five oxides.", "r²SCAN+rVV10 can choose the wrong magnetic order, or give one to a crystal that really has none."], "caution": "Some of these results are doubtful; see the notes after them.", "values": {"neel_temperature_K": null}, "structure": {"cell": {"a": 4.37, "b": 14.964, "c": 11.31}, "sites": [["Rb", "4c", 0, 0.2542, 0.25], ["Ce", "4a", 0, 0, 0], ["Hg", "4c", 0, 0.5437, 0.25], ["Se", "4c", 0, 0.9314, 0.25], ["Se", "8f", 0, 0.3681, 0.5513]], "relaxed_in": "r²SCAN+rVV10", "starting_structure": "a calculated one, made by putting other elements into a structure from the Materials Project or the Crystallography Open Database and relaxing it with the learned potential PET-OMat"}, "ground_state": {"method": "r²SCAN+rVV10", "program": "dft", "energy_above_hull_meV_per_atom": 0, "magnetic_order": "antiferromagnetic", "kind_of_order_is_decided_in_this_method": false}, "notes_on_the_results": {"notes": ["Those differ slightly, which adds to the error of any difference between the runs, and can by itself fail a check.", "Because of the f moments of Ce, none of the figures below is given as a value.", "They are fitted to E = −Σ J e·e over pairs of unit vectors, so a positive J favours parallel spins. There are 4 couplings, out to 7.8 Å, which take in those of longer bonds. The model lacks a coupling between spins two steps apart along a row of neighbours, at 8.7 Å, which no order in a merely doubled cell can show. The fit misses the energies by 0.01 meV per spin, where those energies span 1.1 meV per spin. The spins are Ce 1.0 μB, by the orders' net moments. Spin–orbit coupling is left out, and the functional describes the f moments of Ce badly, so what follows may be far from the truth. One of the orders lies 0.63 meV per spin below the calculated order.", "The chief couplings in meV, each with the first atom's number of such neighbours and how their spins lie: Ce–Ce −0.30 (2 at 4.37 Å, parallel), −0.23 (2 at 5.65 Å, opposed), 0.00 (4 at 7.15 Å, opposed), −0.01 (4 at 7.79 Å, parallel).", "All of one atom's couplings add up to: Ce −0.19 meV. In such a sum each counts as positive where it favours this order. In the model, parallel spins lie 0.44 meV per spin above this order, with the structure held.", "Cooled in UppASD, the model ends in a spiral or canted state, 0.63 meV per spin below this order. In that state the Ce–Ce pairs at 4.37 Å that are parallel in this order have a mean cosine of −1.00, and the Ce–Ce pairs at 7.15 Å that are opposed in this order have a mean cosine of +1.00.", "In a classical Monte Carlo (UppASD) the cooled state orders at 1.7 K, against 4.2 K in mean field. That state isn't the collinear order that was calculated. In one direction its order has next to no stiffness, since its layers or chains are hardly coupled or since couplings cancel, and a lone layer or chain of such spins never quite orders. So the Monte Carlo's figure is only an estimate: the temperature at which the order spreads across the finite sample that was simulated, or across one of its layers. Whether and where the real crystal orders would depend on its anisotropy and on quantum fluctuations, which are left out. The Curie–Weiss temperature is −4.1 K for these classical spins.", "The remaining notes are on the crystal's structure and ground state.", "The magnetic order is undecided, since the lowest states are too close to rank with confidence."]}, "run_times": {"this_property": ["r²SCAN+rVV10 single point, 7 runs (spin-polarised): from 68 s (12 atoms, 81 k-points) to 4.8 min (24 atoms, 32 k-points) on 16 vCPUs, summing to 17 min.", "r²SCAN+rVV10 single point, 5 runs (24 atoms, spin-polarised): from 16 s (36 k-points) to 67 s (32 k-points) on 16 vCPUs, summing to 3.5 min.", "UppASD, classical Heisenberg Monte Carlo temperature scan with the model's ground state (2 spins and 12 couplings per cell, supercells of some thousands of spins): 26 s on 16 vCPUs (Intel Xeon).", "Together these used 5.5 vCPU-hours."]}}